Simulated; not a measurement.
{"formula": "CsPt(HF2)F4", "space_group": "C2", "property": "electric field gradients and quadrupole couplings", "method": {"name": "r²SCAN", "program": "dft", "known_error": "In our tests on 74 crystals, 83 quadrupole couplings of various elements lay typically 10% from the measured ones, and within 25% four times in five, though small ones can be far off."}, "notes": ["The gradients are for atoms at rest. Vzz is the tensor's principal value of largest size. A coupling is the size of eQVzz/h, for the isotope's tabulated quadrupole moment Q (Stone, IAEA, INDC(NDS)-0833, 2021). A site's number counts its element's sites in the structure's order.", "Spin–orbit coupling is left out, which can move the gradients at and beside Pt. In our tests it moved some heavy elements' by next to nothing, and Bi's in Bi₂Se₃ by over half.", "Our tests had no ²H.", "The remaining notes are on the crystal's structure and ground state.", "In our tests on compounds of Rh, Ir, Pd, Pt or Au with oxygen or a halogen, the gap in r²SCAN was typically 30 to 50% narrower than HSE06's, which may itself be too wide.", "With spin–orbit coupling a gap in r²SCAN is usually too narrow, so it needn't be nearer the real one than the gap without."], "caution": "Some of these results are doubtful; see the notes after them.", "structure": {"cell": {"a": 8.023, "b": 8.537, "c": 4.82, "beta": 115.46}, "sites": [["Cs", "2a", 0, 0, 0], ["Pt", "2a", 0, 0.4846, 0], ["H", "2b", 0, 0.6408, 0.5], ["F", "4c", 0.0725, 0.6479, 0.7633], ["F", "4c", 0.0776, 0.3288, 0.802], ["F", "4c", 0.2472, 0.4866, 0.3309]], "relaxed_in": "r²SCAN", "starting_structure": "a calculated one from the Alexandria database"}, "values": {"sites": {"Cs": {"Vzz_1e21_V_per_m2": -2.69, "asymmetry": 0.96, "Vzz_axis": "at 47° to its shortest bond (to F)", "isotope": "133Cs", "quadrupole_coupling_size_MHz": 0.223, "highest_NQR_line_MHz": 0.043}, "Pt": {"Vzz_1e21_V_per_m2": null}, "H": {"Vzz_1e21_V_per_m2": 0.79, "asymmetry": 0.11, "isotope": "2H", "quadrupole_coupling_size_MHz": 0.055, "highest_NQR_line_MHz": 0.043}, "F1": {"Vzz_1e21_V_per_m2": 15.3, "asymmetry": 0.72}, "F2": {"Vzz_1e21_V_per_m2": 27.8, "asymmetry": 0.07}, "F3": {"Vzz_1e21_V_per_m2": 22.4, "asymmetry": 0.03}}}, "ground_state": {"method": "r²SCAN", "program": "dft", "energy_above_hull_meV_per_atom": 32, "magnetic_order": "none"}, "notes_on_the_results": {"notes": ["In 10²¹ V/m², Vzz comes out as −17.2 (asymmetry 0.33) at Pt. That isn't given as a value, since it's what is left of large parts that cancel, on which our codes have disagreed.", "Where the asymmetry is near 1, Vzz's sign and axis say little.", "The remaining notes are on the crystal's structure and ground state.", "The crystal's relaxation began in space group P1 with 9 atoms in the primitive cell, and ended within 0.03 Å of the higher symmetry of space group C2."]}, "run_times": {"this_property": ["r²SCAN single point with electric field gradients (9 atoms, 280 k-points): 15 s on 16 vCPUs (Intel Xeon)."]}}